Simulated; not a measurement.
{"formula": "Na2PuTiSe4", "space_group": "P2/m", "property": "electric field gradients and quadrupole couplings", "method": {"name": "r²SCAN", "program": "dft", "known_error": "In our tests on 74 crystals, none a known magnet or with a U, 83 quadrupole couplings lay typically 10% from the measured ones, but small ones can be far off, and in four salts with nearly degenerate d orbitals Fe's Mössbauer splittings were mostly 1.6 to 3 times too large."}, "notes": ["The gradients are for atoms at rest. Vzz is the tensor's principal value of largest size. A coupling is the size of eQVzz/h, for the isotope's tabulated quadrupole moment Q (Stone, IAEA, INDC(NDS)-0833, 2021). A site's number counts its element's sites in the structure's order.", "Spin–orbit coupling is left out, which can move the gradients at and beside Pu. In our tests it moved some heavy elements' by next to nothing, and Bi's in Bi₂Se₃ by over half.", "The gradients are those of the magnetic state, whose order, uneven filling of the orbitals or slight distortion can give a site a gradient or an asymmetry that the structure's symmetry forbids. Where it makes a site's atoms differ, the largest is given. An NQR line leaves out the hyperfine field of that order, which would split it.", "The remaining notes are on the crystal's structure and ground state.", "A partly filled 5f shell has several states in r²SCAN, and a calculation can end in one that is up to 0.1 eV per atom above the lowest, with another gap and another ranking of the magnetic orders.", "r²SCAN puts the filled 5f levels of plutonium too high and the empty ones too low, which can close a gap, and then makes its magnetic order unreliable.", "The ground state's two gaps alone don't show whether spin–orbit coupling has inverted the bands.", "r²SCAN can give a metal moments that are too large, or that the real one lacks, and can choose the wrong order."], "caution": "Some of these results are doubtful; see the notes after them.", "structure": {"cell": {"a": 6.856, "b": 4.003, "c": 7.349, "beta": 108.26}, "sites": [["Na", "1a", 0, 0, 0], ["Na", "1e", 0.5, 0.5, 0], ["Pu", "1f", 0, 0.5, 0.5], ["Ti", "1g", 0.5, 0, 0.5], ["Se", "2m", 0.261, 0, 0.7322], ["Se", "2n", 0.2794, 0.5, 0.2827]], "relaxed_in": "r²SCAN", "starting_structure": "a calculated one from the Alexandria database"}, "values": {"sites": {"Na1": {"Vzz_1e21_V_per_m2": -0.22, "asymmetry": 0.52, "Vzz_axis": "at 40° to its shortest bond (to Se)", "isotope": "23Na", "quadrupole_coupling_size_MHz": 0.549, "highest_NQR_line_MHz": 0.287}, "Na2": {"Vzz_1e21_V_per_m2": -0.28, "asymmetry": 0.61, "Vzz_axis": "at 45° to its shortest bond (to Se)", "isotope": "23Na", "quadrupole_coupling_size_MHz": 0.694, "highest_NQR_line_MHz": 0.368}, "Pu": {"Vzz_1e21_V_per_m2": null}, "Ti": {"Vzz_1e21_V_per_m2": -2.74, "asymmetry": 0.7, "isotope": "49Ti", "quadrupole_coupling_size_MHz": 16.4, "highest_NQR_line_MHz": 3.32}, "Se1": {"Vzz_1e21_V_per_m2": 7.75, "asymmetry": 0.02}, "Se2": {"Vzz_1e21_V_per_m2": -7.92, "asymmetry": 0.19}}}, "ground_state": {"method": "r²SCAN", "program": "dft", "energy_above_hull_meV_per_atom": 40, "magnetic_order": "ferromagnetic", "kind_of_order_is_decided_in_this_method": false}, "notes_on_the_results": {"notes": ["In 10²¹ V/m², Vzz comes out as −17.5 (asymmetry 0.13) at Pu. That isn't given as a value, since the f shell may be partly filled, and this calculation can't be relied on for which of its orbitals are filled.", "At Ti, Se1 and Se2, a coarser mesh of k-points may change the gradient by up to a quarter, or by 0.04 × 10²¹ V/m² where it is small.", "The remaining notes are on the crystal's structure and ground state.", "The ground state's moments on plutonium are the spins alone, without the orbital moments that spin–orbit coupling brings. The real moments on plutonium, and their order, may be quite different, or they may vanish.", "The magnetic order is undecided, since the lowest states are too close to rank with confidence.", "The gap depends on the order: in r²SCAN and on the same k-points, another state, with opposed spins and no net moment, has a gap of 0.36 eV.", "The ground state's bands, in r²SCAN, touch or overlap only slightly, and that functional can close a real gap."]}, "run_times": {"this_property": ["r²SCAN single point with electric field gradients, 2 runs (8 atoms, spin-polarised): 3.9 min (1,008 k-points) and 5.8 min (2,112 k-points) on 16 vCPUs (Intel Xeon)."]}}